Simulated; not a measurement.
{"material": "Hf(0001) on Sc₂O₃(110) (bixbyite structure)", "family": "metal films on oxides and halides", "design": {"metal": "Hf(0001)", "substrate": "Sc2O3(110)"}, "interface": "Hf(0001) on Sc₂O₃(110) (bixbyite structure)", "metal_structure": "hcp", "model": "A clean film on a clean face, at 0 K. It is strained to a common cell with at least six of its atoms to a layer, and never to a smaller one or a multiple of that, even where the two lattices match, so it usually meets the face at many different sites. The work of adhesion is the work to part them, or twice the metal's surface energy if that is less. The contact angle follows from it by the Young–Dupré equation.", "method": "r²SCAN+rVV10 with PAW at 450 eV, in the DFT code. The learned potential PET-MAD searched for the face's reconstruction and the film's placing, and DFT relaxed the lowest that it found, with the ceramic's lower half held and the film's outer layers rigid. There is no dipole correction. Each material's crystal and surface energy, and an insulator's band edges, were calculated once beforehand, and aren't among this design's timed runs.", "check_against_measurements": {"summary": "The work of adhesion was compared with published wetting, mostly read at second hand (Harding 1970, Ogino 1973, Li 1992, Gladkikh 2015, and others). Nearly all is of liquid drops, whose works were divided by 0.78, the median ratio of the liquids' measured tensions to the calculated surface energies. On 46 pairs, changes were 0.73 J/m² off, against 0.84 for predicting none, but changes of substrate alone were no better than predicting none, and Fe, Co and Ni on silica came out about 1 J/m² too low. So the least change is supported only for a change of metal. A single contact angle, fitted to all pairs, does better, at 0.60. Pairs that reacted in the laboratory were left out, though some are allowed here, such as Ti on MgO. The angle was not scored, and the height and the barrier are unchecked. Three pairs that were found later, on Y₂O₃ and BaTiO₃, were missed by 0.4 to 0.6 J/m², and leave those figures nearly as they are. Only 16 of the listed crystals were compared, so the rest are unchecked, as are films of Sb, Bi and compounds.", "properties": {"work of adhesion": {"bar": "missed, with an error in a change of 0.73 J/m² where at most 0.45 was allowed, and 73% of signs right where 80% were needed", "least_change_taken_as_resolved": "0.8 J/m²"}}, "failed": {"a work of adhesion's change between two substrates": "an error in a change of 0.68 J/m², against a bar of 0.45 and 0.60 for predicting no change"}}, "warnings": ["A barrier below about 1 eV may be no barrier at all, since r²SCAN's Fermi level stops near its own conduction edge, which lies up to 0.8 eV below HSE06's."], "work_of_adhesion_J_per_m2": 1.86, "work_to_part_J_per_m2": 1.86, "work_to_part_before_sides_relax_J_per_m2": 3.85, "work_to_part_by_PET_MAD_J_per_m2": 1.64, "given_back_as_sides_relax_J_per_m2": {"film": 0.53, "ceramic": 1.46}, "contact_angle_degrees": 98, "metal_surface_energy_J_per_m2": 2.17, "ceramic_surface_energy_mean_of_both_faces_J_per_m2": 1.65, "first_layer_above_highest_ceramic_atom_angstrom": 1.18, "first_layer_to_nearest_ceramic_atom": {"Hf–Sc": {"least_angstrom": 2.77, "mean_angstrom": 3.09, "film_atoms": 15, "film_atoms_near_the_least": 9, "near_means_within_angstrom": 0.35}, "Hf–O": {"least_angstrom": 2.03, "mean_angstrom": 2.6, "film_atoms": 15, "film_atoms_near_the_least": 9, "near_means_within_angstrom": 0.35}}, "in_the_top_angstrom_of_a_cell_of_the_bare_face": "6 O and 4 Sc", "area_angstrom2": 136.2, "film_principal_strains": [0.0267, 0.006], "angle_as_laid_between_film_shortest_in_plane_bond_and_face_shortest_repeat_degrees": 19.5, "k_mesh": [3, 2, 1], "electron_barrier_with_HSE06_edges_eV": 0.99, "ceramic_HSE06_gap_on_its_mesh_eV": 5.7, "barrier_range_over_the_middle_atoms_eV": 0.46, "barrier_definition": "The bulk's HSE06 conduction edge, lined up on the electrostatic potential at the slab's middle atoms, less the slab's r²SCAN+rVV10 Fermi level. The range is the span of those atoms' line-ups. That span is between single sites of a thin, relaxed slab, and isn't the mean's error. In 173 test designs the innermost atoms alone moved the mean by at most about 0.25 eV.", "bulk_HSE06_and_r2SCAN_edges_seconds_on_16_CPUs": 738, "structure_relaxed_by_PET_MAD": {"cell_angstrom": [[8.498, 0.0, 0.0], [2.833, 16.025, 0.0], [0.0, 0.0, 33.325]], "elements": ["Sc", "Sc", "O", "O", "O", "O", "O", "O", "Sc", "Sc", "Sc", "Sc", "O", "O", "O", "O", "O", "O", "Sc", "Sc", "O", "O", "Sc", "Sc", "O", "O", "O", "O", "Sc", "Sc", "Sc", "Sc", "O", "O", "O", "O", "Sc", "Sc", "O", "O", "Sc", "Sc", "O", "O", "O", "O", "O", "O", "Sc", "Sc", "Sc", "Sc", "O", "O", "O", "O", "O", "O", "Sc", "Sc", "O", "O", "Sc", "Sc", "O", "O", "O", "O", "Sc", "Sc", "Sc", "Sc", "O", "O", "O", "O", "Sc", "Sc", "O", "O", "Sc", "Sc", "O", "O", "O", "O", "O", "O", "Sc", "Sc", "Sc", "Sc", "O", "O", "O", "O", "O", "O", "Sc", "Sc", "O", "O", "Sc", "Sc", "O", "O", "O", "O", "Sc", "Sc", "Sc", "Sc", "O", "O", "O", "O", "Sc", "Sc", "O", "O", "Sc", "Sc", "O", "O", "O", "O", "O", "O", "Sc", "Sc", "Sc", "Sc", "O", "O", "O", "O", "O", "O", "Sc", "Sc", "O", "O", "Sc", "Sc", "O", "O", "O", "O", "Sc", "Sc", "Sc", "Sc", "O", "O", "O", "O", "Sc", "Sc", "O", "O", "Hf", "Hf", "Hf", "Hf", "Hf", "Hf", "Hf", "Hf", "Hf", "Hf", "Hf", "Hf", "Hf", "Hf", "Hf", "Hf", "Hf", "Hf", "Hf", "Hf", "Hf", "Hf", "Hf", "Hf", "Hf", "Hf", "Hf", "Hf", "Hf", "Hf", "Hf", "Hf", "Hf", "Hf", "Hf", "Hf", "Hf", "Hf", "Hf", "Hf", "Hf", "Hf", "Hf", "Hf", "Hf", "Hf", "Hf", "Hf", "Hf", "Hf", "Hf", "Hf", "Hf", "Hf", "Hf", "Hf", "Hf", "Hf", "Hf", "Hf"], "positions_angstrom": [[1.056, 5.086, 5.617], [6.721, 13.098, 5.617], [5.356, 1.201, 5.5], [2.523, 9.213, 5.5], [4.778, 6.732, 5.508], [10.444, 14.744, 5.508], [8.932, 7.026, 5.58], [6.099, 15.039, 5.58], [4.031, 2.662, 5.794], [9.697, 10.674, 5.794], [6.845, 6.725, 5.796], [4.013, 14.737, 5.796], [0.856, 0.672, 5.874], [6.522, 8.684, 5.874], [7.66, 4.728, 5.83], [4.827, 12.741, 5.83], [2.112, 3.327, 5.669], [7.778, 11.339, 5.669], [7.277, 0.722, 5.96], [4.444, 8.734, 5.96], [4.845, 3.979, 7.0], [10.511, 11.991, 7.0], [1.596, 7.855, 7.01], [7.261, 15.867, 7.01], [2.138, 5.746, 7.156], [7.804, 13.758, 7.156], [7.808, 2.316, 7.304], [4.976, 10.328, 7.304], [4.238, 5.977, 7.326], [9.903, 13.99, 7.326], [1.361, 2.012, 7.245], [7.027, 10.024, 7.245], [3.474, 1.665, 7.42], [9.14, 9.677, 7.42], [6.303, 6.198, 7.683], [3.47, 14.211, 7.683], [6.873, 4.112, 7.621], [4.04, 12.124, 7.621], [3.655, 7.965, 7.674], [9.321, 15.977, 7.674], [4.021, 3.147, 8.888], [9.687, 11.16, 8.888], [0.818, 0.73, 8.933], [6.483, 8.743, 8.933], [9.319, 7.304, 8.915], [6.487, 15.316, 8.915], [1.894, 3.238, 8.996], [7.559, 11.25, 8.996], [1.614, 5.288, 9.134], [7.28, 13.3, 9.134], [7.296, 1.279, 9.107], [4.464, 9.291, 9.107], [8.089, 4.862, 9.195], [5.256, 12.874, 9.195], [3.776, 5.174, 9.267], [9.442, 13.186, 9.267], [6.062, 3.002, 9.269], [3.229, 11.015, 9.269], [7.292, 6.878, 9.362], [4.459, 14.89, 9.362], [6.336, 0.096, 10.507], [3.503, 8.108, 10.507], [1.61, 1.864, 10.559], [7.275, 9.876, 10.559], [3.761, 2.042, 10.587], [9.427, 10.054, 10.587], [6.078, 5.863, 10.77], [3.245, 13.876, 10.77], [7.081, 16.023, 10.808], [9.914, 8.01, 10.808], [7.076, 4.009, 10.836], [4.243, 12.021, 10.836], [8.086, 2.149, 10.91], [5.254, 10.161, 10.91], [1.897, 5.97, 11.083], [7.562, 13.982, 11.083], [4.046, 6.153, 11.085], [9.712, 14.165, 11.085], [7.829, 7.912, 11.157], [4.996, 15.924, 11.157], [6.903, 1.153, 12.309], [4.039, 9.152, 12.27], [8.086, 4.995, 12.466], [5.241, 13.005, 12.461], [1.895, 2.823, 12.452], [7.562, 10.822, 12.443], [6.09, 3.131, 12.532], [3.24, 11.151, 12.519], [6.877, 6.727, 12.537], [4.061, 14.751, 12.538], [4.057, 2.724, 12.524], [9.71, 10.734, 12.538], [3.764, 4.775, 12.692], [9.439, 12.784, 12.705], [4.86, 0.728, 12.726], [1.995, 8.748, 12.754], [4.842, 7.301, 12.758], [10.528, 15.299, 12.774], [1.617, 4.875, 12.807], [7.292, 12.877, 12.775], [4.9, 16.015, 14.028], [7.666, 8.022, 14.035], [7.283, 3.872, 14.075], [4.418, 11.9, 14.047], [7.844, 1.797, 14.123], [4.947, 9.81, 14.076], [2.174, 6.329, 14.28], [7.856, 14.312, 14.239], [1.428, 2.017, 14.296], [7.065, 10.001, 14.267], [4.255, 6.002, 14.288], [9.944, 14.046, 14.3], [6.31, 5.675, 14.382], [3.507, 13.677, 14.439], [3.53, 2.25, 14.561], [9.136, 10.291, 14.615], [4.103, 0.135, 14.495], [9.688, 8.133, 14.514], [0.827, 4.016, 14.733], [6.457, 11.998, 14.651], [6.831, 7.094, 15.809], [4.116, 15.188, 15.801], [3.703, 4.802, 16.047], [9.299, 12.83, 16.151], [6.532, 3.29, 16.015], [3.646, 11.265, 16.103], [4.687, 7.287, 15.923], [10.465, 15.306, 15.926], [7.337, 1.328, 16.118], [4.386, 9.269, 15.912], [1.687, 5.28, 16.075], [7.274, 13.234, 15.964], [5.31, 0.873, 16.069], [2.346, 8.892, 16.133], [0.994, 1.186, 16.233], [6.485, 9.224, 16.228], [8.868, 6.92, 16.234], [6.201, 14.981, 16.26], [4.491, 2.898, 16.18], [10.075, 10.881, 16.302], [9.607, 4.027, 17.65], [6.486, 12.218, 17.548], [4.424, 6.1, 17.621], [10.244, 14.092, 17.565], [6.438, 5.812, 17.36], [3.836, 14.177, 17.596], [3.566, 2.032, 17.764], [8.989, 10.045, 17.82], [7.487, 4.173, 17.686], [4.472, 12.264, 17.748], [7.127, 16.127, 17.682], [9.738, 8.061, 17.704], [2.432, 6.456, 18.144], [8.526, 14.79, 18.765], [7.627, 2.05, 18.276], [5.028, 10.525, 18.954], [1.339, 1.979, 18.059], [6.996, 10.278, 17.858], [4.027, 4.418, 19.021], [2.429, 12.443, 18.846], [4.26, 2.441, 19.854], [1.58, 1.272, 20.766], [7.071, 0.357, 19.821], [5.128, 5.463, 20.507], [1.95, 4.709, 19.592], [7.589, 3.3, 20.464], [5.59, 8.755, 20.228], [2.616, 7.658, 20.333], [8.022, 6.648, 20.353], [6.243, 11.968, 20.332], [3.188, 10.896, 20.198], [8.723, 9.68, 20.243], [6.847, 15.13, 20.4], [3.809, 14.412, 19.849], [9.318, 13.094, 20.244], [5.751, 3.79, 22.803], [2.823, 2.889, 22.74], [8.124, 1.682, 22.852], [6.291, 7.062, 22.781], [3.232, 5.958, 22.738], [8.807, 4.851, 22.693], [6.841, 10.187, 22.716], [3.83, 9.189, 22.698], [9.316, 8.077, 22.802], [7.501, 13.406, 22.728], [4.324, 12.4, 22.616], [9.88, 11.276, 22.664], [5.19, 0.704, 22.575], [5.055, 15.427, 22.825], [10.49, 14.618, 22.538], [4.56, 2.362, 25.311], [1.538, 1.294, 25.311], [7.015, 0.226, 25.311], [5.127, 5.567, 25.311], [2.105, 4.499, 25.311], [7.582, 3.43, 25.311], [5.693, 8.772, 25.311], [2.672, 7.704, 25.311], [8.148, 6.635, 25.311], [6.26, 11.977, 25.311], [3.238, 10.908, 25.311], [8.715, 9.84, 25.311], [6.826, 15.182, 25.311], [3.805, 14.114, 25.311], [9.281, 13.045, 25.311], [5.756, 3.786, 27.825], [2.734, 2.718, 27.825], [8.211, 1.65, 27.825], [6.323, 6.991, 27.825], [3.301, 5.923, 27.825], [8.778, 4.855, 27.825], [6.889, 10.196, 27.825], [3.868, 9.128, 27.825], [9.344, 8.06, 27.825], [7.456, 13.401, 27.825], [4.434, 12.333, 27.825], [9.911, 11.265, 27.825], [5.189, 0.582, 27.825], [5.001, 15.538, 27.825], [10.477, 14.47, 27.825]]}, "structure_relaxed_by_DFT": {"cell_angstrom": [[8.498, 0.0, 0.0], [2.833, 16.025, 0.0], [0.0, 0.0, 33.325]], "elements": ["Sc", "Sc", "O", "O", "O", "O", "O", "O", "Sc", "Sc", "Sc", "Sc", "O", "O", "O", "O", "O", "O", "Sc", "Sc", "O", "O", "Sc", "Sc", "O", "O", "O", "O", "Sc", "Sc", "Sc", "Sc", "O", "O", "O", "O", "Sc", "Sc", "O", "O", "Sc", "Sc", "O", "O", "O", "O", "O", "O", "Sc", "Sc", "Sc", "Sc", "O", "O", "O", "O", "O", "O", "Sc", "Sc", "O", "O", "Sc", "Sc", "O", "O", "O", "O", "Sc", "Sc", "Sc", "Sc", "O", "O", "O", "O", "Sc", "Sc", "O", "O", "Sc", "Sc", "O", "O", "O", "O", "O", "O", "Sc", "Sc", "Sc", "Sc", "O", "O", "O", "O", "O", "O", "Sc", "Sc", "O", "O", "Sc", "Sc", "O", "O", "O", "O", "Sc", "Sc", "Sc", "Sc", "O", "O", "O", "O", "Sc", "Sc", "O", "O", "Sc", "Sc", "O", "O", "O", "O", "O", "O", "Sc", "Sc", "Sc", "Sc", "O", "O", "O", "O", "O", "O", "Sc", "Sc", "O", "O", "Sc", "Sc", "O", "O", "O", "O", "Sc", "Sc", "Sc", "Sc", "O", "O", "O", "O", "Sc", "Sc", "O", "O", "Hf", "Hf", "Hf", "Hf", "Hf", "Hf", "Hf", "Hf", "Hf", "Hf", "Hf", "Hf", "Hf", "Hf", "Hf", "Hf", "Hf", "Hf", "Hf", "Hf", "Hf", "Hf", "Hf", "Hf", "Hf", "Hf", "Hf", "Hf", "Hf", "Hf", "Hf", "Hf", "Hf", "Hf", "Hf", "Hf", "Hf", "Hf", "Hf", "Hf", "Hf", "Hf", "Hf", "Hf", "Hf", "Hf", "Hf", "Hf", "Hf", "Hf", "Hf", "Hf", "Hf", "Hf", "Hf", "Hf", "Hf", "Hf", "Hf", "Hf"], "positions_angstrom": [[1.056, 5.086, 5.617], [6.721, 13.098, 5.617], [5.356, 1.201, 5.5], [2.523, 9.213, 5.5], [4.778, 6.732, 5.508], [10.444, 14.744, 5.508], [8.932, 7.026, 5.58], [6.099, 15.039, 5.58], [4.031, 2.662, 5.794], [9.697, 10.674, 5.794], [6.845, 6.725, 5.796], [4.013, 14.737, 5.796], [0.856, 0.672, 5.874], [6.522, 8.684, 5.874], [7.66, 4.728, 5.83], [4.827, 12.741, 5.83], [2.112, 3.327, 5.669], [7.778, 11.339, 5.669], [7.277, 0.722, 5.96], [4.444, 8.734, 5.96], [4.845, 3.979, 7.0], [10.511, 11.991, 7.0], [1.596, 7.855, 7.01], [7.261, 15.867, 7.01], [2.138, 5.746, 7.156], [7.804, 13.758, 7.156], [7.808, 2.316, 7.304], [4.976, 10.328, 7.304], [4.238, 5.977, 7.326], [9.903, 13.99, 7.326], [1.361, 2.012, 7.245], [7.027, 10.024, 7.245], [3.474, 1.665, 7.42], [9.14, 9.677, 7.42], [6.303, 6.198, 7.683], [3.47, 14.211, 7.683], [6.873, 4.112, 7.621], [4.04, 12.124, 7.621], [3.655, 7.965, 7.674], [9.321, 15.977, 7.674], [4.021, 3.147, 8.888], [9.687, 11.16, 8.888], [0.818, 0.73, 8.933], [6.483, 8.743, 8.933], [9.319, 7.304, 8.915], [6.487, 15.316, 8.915], [1.894, 3.238, 8.996], [7.559, 11.25, 8.996], [1.614, 5.288, 9.134], [7.28, 13.3, 9.134], [7.296, 1.279, 9.107], [4.464, 9.291, 9.107], [8.089, 4.862, 9.195], [5.256, 12.874, 9.195], [3.776, 5.174, 9.267], [9.442, 13.186, 9.267], [6.062, 3.002, 9.269], [3.229, 11.015, 9.269], [7.292, 6.878, 9.362], [4.459, 14.89, 9.362], [6.336, 0.096, 10.507], [3.503, 8.108, 10.507], [1.61, 1.864, 10.559], [7.275, 9.876, 10.559], [3.761, 2.042, 10.587], [9.427, 10.054, 10.587], [6.078, 5.863, 10.77], [3.245, 13.876, 10.77], [7.081, 16.023, 10.808], [9.914, 8.01, 10.808], [7.076, 4.009, 10.836], [4.243, 12.021, 10.836], [8.086, 2.149, 10.91], [5.254, 10.161, 10.91], [1.897, 5.97, 11.083], [7.562, 13.982, 11.083], [4.046, 6.153, 11.085], [9.712, 14.165, 11.085], [7.829, 7.912, 11.157], [4.996, 15.924, 11.157], [6.892, 1.147, 12.31], [4.022, 9.159, 12.307], [8.091, 5.004, 12.419], [5.249, 12.992, 12.428], [1.905, 2.836, 12.386], [7.554, 10.811, 12.431], [6.083, 3.142, 12.494], [3.231, 11.159, 12.497], [6.872, 6.736, 12.575], [4.056, 14.728, 12.568], [4.058, 2.73, 12.527], [9.696, 10.72, 12.604], [3.764, 4.78, 12.657], [9.44, 12.775, 12.669], [4.866, 0.717, 12.691], [1.99, 8.742, 12.75], [4.838, 7.302, 12.729], [10.522, 15.285, 12.752], [1.613, 4.878, 12.827], [7.291, 12.862, 12.804], [4.904, 15.988, 13.967], [7.644, 8.039, 14.014], [7.304, 3.878, 14.069], [4.435, 11.879, 14.076], [7.883, 1.794, 14.001], [4.932, 9.802, 14.07], [2.153, 6.348, 14.258], [7.867, 14.316, 14.208], [1.448, 2.006, 14.248], [7.069, 10.003, 14.318], [4.243, 6.003, 14.288], [9.948, 14.01, 14.313], [6.315, 5.674, 14.348], [3.525, 13.668, 14.421], [3.535, 2.231, 14.49], [9.138, 10.306, 14.646], [4.092, 0.114, 14.481], [9.669, 8.177, 14.583], [0.831, 3.994, 14.65], [6.469, 12.026, 14.641], [6.806, 7.084, 15.86], [4.135, 15.196, 15.815], [3.698, 4.749, 15.931], [9.326, 12.839, 16.076], [6.558, 3.249, 15.937], [3.701, 11.303, 16.07], [4.667, 7.293, 15.859], [10.485, 15.278, 15.88], [7.354, 1.277, 15.964], [4.357, 9.275, 15.958], [1.635, 5.305, 16.066], [7.288, 13.275, 16.003], [5.32, 0.848, 15.976], [2.334, 8.934, 16.173], [1.084, 1.189, 16.114], [6.456, 9.261, 16.213], [8.831, 7.0, 16.196], [6.188, 15.016, 16.229], [4.53, 2.882, 16.111], [10.118, 10.932, 16.514], [9.467, 4.019, 17.595], [6.437, 12.265, 17.478], [4.374, 6.05, 17.516], [10.221, 14.086, 17.555], [6.366, 5.676, 17.254], [3.799, 14.28, 17.683], [3.625, 2.11, 17.716], [8.891, 10.008, 17.846], [7.363, 4.021, 17.814], [4.419, 12.336, 17.754], [7.191, 16.163, 17.674], [9.756, 8.006, 17.774], [2.346, 6.263, 17.76], [8.494, 14.688, 18.539], [7.672, 1.689, 17.912], [4.998, 10.639, 18.954], [1.385, 2.0, 17.978], [6.913, 10.324, 17.859], [3.971, 4.581, 19.042], [2.262, 12.227, 18.48], [4.34, 2.616, 19.813], [1.537, 1.596, 20.718], [7.206, 0.896, 19.716], [5.083, 5.71, 20.458], [1.863, 4.838, 19.42], [7.552, 3.692, 20.714], [5.57, 8.92, 20.26], [2.558, 7.894, 20.562], [8.105, 6.868, 20.451], [6.213, 12.184, 20.317], [3.163, 11.055, 20.167], [8.76, 9.912, 20.184], [6.94, 15.382, 20.438], [4.024, 14.685, 19.919], [9.205, 13.182, 20.208], [5.667, 4.084, 22.854], [2.791, 3.092, 22.77], [8.132, 1.851, 22.864], [6.244, 7.264, 22.764], [3.277, 6.16, 22.794], [8.874, 5.164, 22.791], [6.852, 10.421, 22.678], [3.876, 9.501, 22.712], [9.245, 8.364, 22.833], [7.48, 13.626, 22.708], [4.281, 12.676, 22.578], [9.882, 11.498, 22.648], [5.184, 0.946, 22.666], [4.995, 15.695, 22.781], [10.447, 14.804, 22.503], [4.542, 2.601, 25.289], [1.52, 1.532, 25.289], [6.997, 0.464, 25.289], [5.108, 5.806, 25.289], [2.087, 4.737, 25.289], [7.563, 3.669, 25.289], [5.675, 9.01, 25.289], [2.653, 7.942, 25.289], [8.13, 6.874, 25.289], [6.242, 12.215, 25.289], [3.22, 11.147, 25.289], [8.697, 10.079, 25.289], [6.808, 15.42, 25.289], [3.786, 14.352, 25.289], [9.263, 13.284, 25.289], [5.738, 4.025, 27.803], [2.716, 2.957, 27.803], [8.193, 1.888, 27.803], [6.304, 7.23, 27.803], [3.283, 6.162, 27.803], [8.759, 5.093, 27.803], [6.871, 10.435, 27.803], [3.849, 9.367, 27.803], [9.326, 8.298, 27.803], [7.438, 13.64, 27.803], [4.416, 12.572, 27.803], [9.892, 11.503, 27.803], [5.171, 0.82, 27.803], [4.982, 15.776, 27.803], [10.459, 14.708, 27.803]]}, "notes_on_the_results": {"warnings": ["The ceramic's top, from which the height is taken, is at its highest O, and 0.98 Å above the bare face's. Of the atoms in its outer 1 Å, 6 of 12 O have risen by 0.12 to 0.98 Å, 4 of 8 Sc have risen by 0.11 to 0.17 Å and 1 of 12 O has sunk by 0.21 Å. The rest have kept their heights within 0.1 Å."]}, "run_times": ["search of a film's placings with PET-MAD (220 atoms): 201 s on 16 vCPUs (AMD EPYC).", "r²SCAN+rVV10 relaxation of a slab, 6 runs (60 to 220 atoms): 80 to 4,649 s each on 16 vCPUs (AMD EPYC).", "r²SCAN+rVV10 levels of a slab (220 atoms): 397 s on 16 vCPUs (AMD EPYC)."]}